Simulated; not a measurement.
{"formula": "Pd12AgAl3", "space_group": "P4/mmm", "property": "electric field gradients and quadrupole couplings", "method": {"name": "r²SCAN", "program": "our DFT code", "known_error": "In our tests on 74 crystals, 83 quadrupole couplings of various elements lay typically 10% from the measured ones, and within 25% four times in five, though small ones can be far off."}, "notes": ["The gradients are for atoms at rest. Vzz is the tensor's principal value of largest size. A coupling is the size of eQVzz/h, for the isotope's tabulated quadrupole moment Q (Stone, IAEA, INDC(NDS)-0833, 2021). A site's number counts its element's sites in the structure's order."], "caution": "Some of these results are doubtful; see the notes after them.", "values": {"sites": {"Pd1": {"Vzz_1e21_V_per_m2": 1.76, "asymmetry": 0.0, "isotope": "105Pd", "quadrupole_coupling_size_MHz": 28.2, "highest_NQR_line_MHz": 8.45}, "Pd2": {"Vzz_1e21_V_per_m2": -3.79, "asymmetry": 0.0, "isotope": "105Pd", "quadrupole_coupling_size_MHz": 60.5, "highest_NQR_line_MHz": 18.2}, "Pd3": {"Vzz_1e21_V_per_m2": -3.34, "asymmetry": 0.0, "isotope": "105Pd", "quadrupole_coupling_size_MHz": 53.3, "highest_NQR_line_MHz": 16.0}, "Pd4": {"Vzz_1e21_V_per_m2": -2.42, "asymmetry": 0.27, "isotope": "105Pd", "quadrupole_coupling_size_MHz": 38.7, "highest_NQR_line_MHz": 11.4}, "Pd5": {"Vzz_1e21_V_per_m2": -5.21, "asymmetry": 0.3, "isotope": "105Pd", "quadrupole_coupling_size_MHz": 83.2, "highest_NQR_line_MHz": 24.5}, "Ag": {"Vzz_1e21_V_per_m2": 1.15, "asymmetry": 0.0}, "Al1": {"Vzz_1e21_V_per_m2": -0.03}, "Al2": {"Vzz_1e21_V_per_m2": -0.22, "asymmetry": 0.0, "Vzz_axis": "along c", "isotope": "27Al", "quadrupole_coupling_size_MHz": 0.766, "highest_NQR_line_MHz": 0.23}}}, "structure": {"cell": {"a": 3.917, "c": 15.375}, "sites": [["Pd", "1a", 0, 0, 0], ["Pd", "1b", 0, 0, 0.5], ["Pd", "2g", 0, 0, 0.2535], ["Pd", "4i", 0, 0.5, 0.132], ["Pd", "4i", 0, 0.5, 0.3765], ["Ag", "1c", 0.5, 0.5, 0], ["Al", "1d", 0.5, 0.5, 0.5], ["Al", "2h", 0.5, 0.5, 0.2531]], "relaxed_in": "r²SCAN", "starting_structure": "a calculated one from the Alexandria database"}, "ground_state": {"method": "r²SCAN", "program": "our DFT code", "energy_above_hull_meV_per_atom": 49, "magnetic_order": "none"}, "notes_on_the_results": {"notes": ["By Löwdin's projections, Al1's p orbital along the axis of Vzz holds 0.68 electrons, and the two across it 0.68 each on average; Al2's p orbital along the axis of Vzz holds 0.70 electrons, and the two across it 0.68 each on average. These counts move charge from anions to cations, so they compare only between sites with like neighbours, and to about 0.03 electron. In our tests an imbalance of under 0.2 electron followed the gradient poorly.", "The gradient at Pd1, Pd2, Pd3, Pd4 and Pd5 is what is left of large parts that cancel. In our repeats of gradients over 0.3 × 10²¹ V/m² that passed our other checks, our DFT code's and VASP's sizes differed by over a quarter at 3 of 36 sites of Pd and 12 of 55 of Pt.", "At Pd1, Pd2, Pd3, Pd4, Pd5 and Ag, a coarser mesh of k-points may change the gradient by up to a quarter, or by 0.04 × 10²¹ V/m² where it is small.", "At Al1 the asymmetry comes out as 0.00, with Vzz along c, and 27Al's coupling and highest NQR line as 0.117 and 0.035 MHz. Only Vzz is given as a value, and it shows only that the gradient is near zero, since in a metal so small a one may be mostly the k-mesh's noise."]}, "run_times": {"this_property": ["Our DFT code, r²SCAN single point with electric field gradients (16 atoms, 768 k-points): 8 s on 16 vCPUs (AMD EPYC).", "Our DFT code, r²SCAN single point with electric field gradients (16 atoms, 392 k-points): 23 s on 4 vCPUs (AMD EPYC).", "Our DFT code, r²SCAN single point (16 atoms, 864 k-points): 24 s on 16 vCPUs (AMD EPYC).", "Together these used 10 vCPU-minutes."]}}